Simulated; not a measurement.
{"formula": "Sr2ZnSn3", "space_group": "P6_3/mmc", "property": "electron–phonon coupling and superconductivity", "method": {"name": "An attempt at harmonic phonons and their coupling to the electrons by linear response in r²SCAN, without spin–orbit coupling, and then at the isotropic Eliashberg equations, with an assumed μ* of 0.13, the conventional value (arXiv:cond-mat/9604124), which we take at the phonons' root mean square energy", "program": "dft"}, "notes": ["The DFT code relaxed the crystal again in r²SCAN, where its volume is the same. Linear response gave its harmonic phonons and their coupling to the electrons, on a mesh that stands for a supercell 14 Å wide. The electrons' smearing of 0.4 eV, with which the phonons were calculated, can hide a weak charge-density wave. For the sums over the Fermi surface, the phonons and their coupling were interpolated onto a much denser mesh."], "caution": "Some of these results are doubtful; see the notes after them.", "values": {"electron_phonon_coupling_lambda": null, "superconducting_temperature_K": null}, "structure": {"cell": {"a": 4.614, "c": 19.818}, "sites": [["Sr", "4e", 0, 0, 0.1352], ["Zn", "2c", "1/3", "2/3", 0.25], ["Sn", "2d", "1/3", "2/3", 0.75], ["Sn", "4f", "1/3", "2/3", 0.0303]], "relaxed_in": "r²SCAN", "starting_structure": "a calculated one, made by putting other elements into a structure from the Materials Project or the Crystallography Open Database and relaxing it with the learned potential PET-OMat"}, "ground_state": {"method": "r²SCAN", "program": "dft", "energy_above_hull_meV_per_atom": 0, "magnetic_order": "none"}, "notes_on_the_results": {"notes": ["No value is given. It is a semimetal or a poor metal, with a plasma energy of 1.0 eV in r²SCAN, whose few carriers depend too much on the functional and the mesh.", "The run's numbers follow all the same. They may be far off.", "Coupling: λ = 0.10, with 0.08 states per eV per atom at r²SCAN's Fermi level. The phonons that couple have a logarithmic mean of 9.2 meV and a root mean square of 11.7 meV, so λ⟨ω²⟩ = 14 meV². That product goes inversely as the mass of the atoms that move, so it weighs light atoms most, and compares the strength of scattering only between crystals of like masses. The highest phonon is 24.3 meV.", "Phonons under 9.5 meV give half of λ. By wavevector, the 8% of the zone that couples most strongly gives half. The three lowest of the 36 branches give 28%. By the atoms that move, Sr gives 0.03, Zn gives 0.01 and Sn gives 0.05.", "Transition: the isotropic Eliashberg equations give none down to 0.1 K with an assumed repulsion of μ* = 0.13, or even 0.10.", "The coupling makes the electrons 1 + λ = 1.10 times as heavy, and with that their heat capacity over the temperature is γ = 1.26 mJ/(mol K²) per formula unit. The bands alone give a plasma energy of E = 1.0 eV and a Fermi speed of v = 0.38 × 10⁶ m/s, in the mean over directions. With no isotropic transition, no gap, penetration depth or coherence length is given.", "With an eighth of the points on the mesh for the Fermi surface, λ comes out 2% lower. The density of states on the mesh for the Fermi surface is 4% above the converged one, so λ is probably about as much too high. The figure that is given for the states at the Fermi level is the converged one, and not the mesh's. The phonons' own mesh wasn't refined. The phonons were calculated directly at none of the wavevectors that would double the primitive cell, so an instability there could be missed."], "on_the_method": {"known_error": "In our tests on 39 superconductors it gave 0.3 to 5.5 times the measured transition temperature, and typically 1.3 times, on 20 its λ was typically 1.5 times the value inferred from experiment, and a few metals that hardly superconduct, or don't, got transitions of up to 12 K. Those runs had passed the checks that this one failed."}}, "run_times": {"this_property": ["r²SCAN single point, 3 runs (12 atoms): from 8 s (50 k-points) to 20 s (363 k-points) on 4 vCPUs (Intel Xeon), summing to 42 s.", "r²SCAN relaxation (12 atoms, 98 k-points, 2 steps): 8 s on 16 vCPUs (Intel Xeon).", "r²SCAN DFPT electron–phonon coupling with its ground state, Boltzmann resistivity and Eliashberg equations (12 atoms, 72 k-points, 9-point q-mesh, 1,944-point fine k- and q-mesh): 3.8 h on 60 vCPUs (Intel Xeon).", "Together these used 229 vCPU-hours."]}}